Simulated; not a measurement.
{"pair": "Fe–Nb", "atomic_numbers": [26, 41], "series": ["Short-range repulsion between Fe and another atom", "Short-range repulsion between Nb and another atom"], "about": "The energy of two neutral atoms as they're pushed together, over that of the separate atoms in the same method. It sets how an ion scatters and slows in plasma etching, sputtering and implantation. Each value is that of the lowest electronic state found with the nuclei at rest. A real collision can be too fast to stay in that state, and can eject electrons, and in a solid the neighbours change the last few eV.", "method": "All-electron calculations in PySCF, spin-unrestricted, with scalar relativity (spin-free X2C), Gaussian nuclei, density fitting and no spin–orbit coupling. The basis is Dyall's uncontracted all-electron triple-zeta one, to which we added even-tempered diffuse functions, and d and f functions in its gaps. It has no counterpoise correction. Of the functionals, r²SCAN is the main one, and only ωB97M-V has a term for dispersion.", "search": "At each distance r²SCAN searched the spins and the numbers of filled σ, π, δ and φ orbitals, in the like double-zeta basis, with real orbitals and the symmetry C2v. It moved one electron at a time, tried the neighbouring distances' configurations and orbitals, and tried opposite spins on the two atoms. The other methods ranked up to twelve of its configurations within 2 eV of its lowest, in that basis. Its own lowest few and each of theirs were then run in the triple-zeta basis, where each method gives its lowest. They all start from r²SCAN's orbitals, so they can miss a state that it puts higher or lacks, as where Hartree–Fock would part the two spins further, or slide into another of the same symmetry. No solution's stability was tested, so one may be a saddle point, and too high. For each free atom, up to eight within 2 eV were run in every method. A d-block atom was also run from every high-spin filling of its s and d orbitals, and of their hybrids. Under about 100 eV, Hartree–Fock then made a like search of its own for the pair, and gives the lower of its two results. MP2 and CCSD(T) weren't run on that search's states.", "correlated_methods": "CCSD(T) is unrestricted MP2 in the triple-zeta basis, plus the difference between CCSD(T) and MP2 in the double-zeta one, without its highest empty orbitals. For the pair it's the lowest over the configurations that are lowest in r²SCAN, ωB97M-V or MP2. A run with an amplitude over 0.6 has broken down, and isn't counted, for the pair or for an atom. CCSD(T) also needs the same Hartree–Fock determinant in both bases. So under 100 eV it isn't given where a jump in the difference between their MP2 correlation energies suggests otherwise, as at about 0.2% of points. MP2 and CCSD(T) correlate the outer 29 of the 67 electrons, and are given only at distances where a gap still lies between those and the rest. In MP2 tests of four heavy pairs that freeze shallow shells, that raised the repulsion by up to 4% at 20 to 110 eV, and by up to 16% at a few eV.", "formulas": "ZBL, Kr–C and Molière aren't calculations of this pair. They're the general screened Coulomb formulas that simulators of sputtering and implantation use, with the last two on Firsov's screening length, as in SDTrimSP's manual (Mutzke et al., report IPP 2019-02).", "numerical_checks": "A sample of 89 pairs was searched again, about twice as widely. Atoms with open d shells are the hardest to search, and there is one such atom in 39 of those pairs, and two in 14. Of the sample's 1845 distances, the second search was over 0.05 eV lower at 5 (at worst by 0.08 eV, for Mg–La at 2.2 Å, or 4% of its energy of 2.11 eV), and the first at 4 (at worst by 0.12 eV, for Br–Zr at 2 Å, or 7.1% of its energy of -1.67 eV). At 24 test geometries of 12 pairs, a much finer grid, exact integrals on the same density, and dropping fewer nearly dependent functions each moved r²SCAN's repulsion by at most 0.004 eV, and at most 0.7%.", "lab_check": "This sort of pair hasn't been checked against measurements, which we have only for pairs of noble gases. Pairs of noble gases missed our check against 26 curves of 14 pairs, which were fitted to the scattering of fast beams between 1954 and 1974, and mostly come from one review (Leonas, Sov. Phys. Usp. 15, 266 (1973)). At the middles of those curves, from 0.4 to 78 eV, r²SCAN's closest approach is off by a mean 5.4% (the mark was 5%, the signed mean is +3.7% and the worst 13%), CCSD(T)'s by 5.4% and the ZBL formula's by 9.7%. In its changes between pairs, of a mean 0.61 Å, r²SCAN is off by 21% (the mark was a third), with the right sign in 219 of the 222 over 0.1 Å.", "doubts": ["Some of these results are doubtful; see the notes after them."], "free_atoms_in_r²SCAN": {"Fe": {"spin": 4, "highest_filled_level_eV": -4.53}, "Nb": {"spin": 5, "highest_filled_level_eV": -3.62}}, "energies_eV": [{"distance_Å": 0.25, "r²SCAN": 10830.3, "LDA": 10805.9, "PBE0": 10824.0, "ωB97M-V": 10829.3, "Hartree–Fock": 10838.6, "ZBL": 10979.5, "Kr–C": 10767.8, "Molière": 10798.3}, {"distance_Å": 0.3, "r²SCAN": 7076.0, "LDA": 7056.4, "PBE0": 7071.4, "ωB97M-V": 7075.5, "Hartree–Fock": 7085.4, "MP2": 7081.4, "CCSD(T)": 7082.3, "ZBL": 7105.7, "Kr–C": 7012.8, "Molière": 7289.9}, {"distance_Å": 0.35, "r²SCAN": 4711.9, "LDA": 4696.5, "PBE0": 4708.8, "ωB97M-V": 4711.7, "Hartree–Fock": 4719.5, "MP2": 4715.0, "CCSD(T)": 4715.8, "ZBL": 4801.1, "Kr–C": 4756.8, "Molière": 5149.8}, {"distance_Å": 0.4, "r²SCAN": 3280.7, "LDA": 3267.6, "PBE0": 3279.0, "ωB97M-V": 3281.1, "Hartree–Fock": 3290.7, "MP2": 3283.0, "CCSD(T)": 3285.0, "ZBL": 3354.9, "Kr–C": 3328.4, "Molière": 3755.8}, {"distance_Å": 0.45, "r²SCAN": 2349.1, "LDA": 2337.5, "PBE0": 2347.5, "ωB97M-V": 2349.4, "Hartree–Fock": 2358.2, "MP2": 2350.9, "CCSD(T)": 2352.6, "ZBL": 2408.6, "Kr–C": 2387.8, "Molière": 2802.6}, {"distance_Å": 0.5, "r²SCAN": 1714.1, "LDA": 1703.8, "PBE0": 1712.4, "ωB97M-V": 1714.3, "Hartree–Fock": 1721.0, "MP2": 1715.8, "CCSD(T)": 1716.8, "ZBL": 1767.9, "Kr–C": 1748.9, "Molière": 2127.0}, {"distance_Å": 0.6, "r²SCAN": 963.2, "LDA": 955.6, "PBE0": 962.5, "ωB97M-V": 963.9, "Hartree–Fock": 970.3, "MP2": 964.4, "CCSD(T)": 965.9, "ZBL": 1003.1, "Kr–C": 986.3, "Molière": 1269.8}, {"distance_Å": 0.7, "r²SCAN": 526.0, "LDA": 519.9, "PBE0": 525.2, "ωB97M-V": 526.1, "Hartree–Fock": 531.7, "MP2": 524.7, "CCSD(T)": 526.6, "ZBL": 599.8, "Kr–C": 585.9, "Molière": 783.2}, {"distance_Å": 0.8, "r²SCAN": 288.4, "LDA": 283.6, "PBE0": 288.1, "ωB97M-V": 288.6, "Hartree–Fock": 294.2, "MP2": 286.5, "CCSD(T)": 288.7, "ZBL": 372.8, "Kr–C": 361.9, "Molière": 494.0}, {"distance_Å": 0.9, "r²SCAN": 162.9, "LDA": 158.6, "PBE0": 162.8, "ωB97M-V": 163.2, "Hartree–Fock": 169.4, "MP2": 160.3, "CCSD(T)": 163.0, "ZBL": 238.8, "Kr–C": 230.2, "Molière": 316.7}, {"distance_Å": 1.0, "r²SCAN": 93.59, "LDA": 89.65, "PBE0": 93.8, "ωB97M-V": 94.07, "Hartree–Fock": 101.3, "MP2": 90.19, "CCSD(T)": 93.82, "ZBL": 156.8, "Kr–C": 149.7, "Molière": 205.7}, {"distance_Å": 1.1, "r²SCAN": 53.53, "LDA": 49.71, "PBE0": 54.0, "ωB97M-V": 54.22, "Hartree–Fock": 62.42, "MP2": 48.91, "CCSD(T)": 53.77, "ZBL": 105.1, "Kr–C": 99.03, "Molière": 134.9}, {"distance_Å": 1.2, "r²SCAN": 29.65, "LDA": 25.85, "PBE0": 30.37, "ωB97M-V": 30.55, "Hartree–Fock": 39.72, "MP2": 23.5, "CCSD(T)": 29.83, "ZBL": 71.81, "Kr–C": 66.38, "Molière": 89.24}, {"distance_Å": 1.3, "r²SCAN": 15.26, "LDA": 11.4, "PBE0": 16.12, "ωB97M-V": 16.39, "Hartree–Fock": 25.97, "MP2": 7.806, "CCSD(T)": 15.65, "ZBL": 49.89, "Kr–C": 44.96, "Molière": 59.44}, {"distance_Å": 1.4, "r²SCAN": 6.754, "LDA": 2.94, "PBE0": 7.746, "ωB97M-V": 8.067, "Hartree–Fock": 17.53, "MP2": -1.771, "CCSD(T)": 7.06, "ZBL": 35.2, "Kr–C": 30.7, "Molière": 39.83}, {"distance_Å": 1.5, "r²SCAN": 1.973, "LDA": -1.754, "PBE0": 3.136, "ωB97M-V": 3.476, "Hartree–Fock": 12.36, "MP2": -6.088, "CCSD(T)": 2.439, "ZBL": 25.19, "Kr–C": 21.11, "Molière": 26.82}, {"distance_Å": 1.6, "r²SCAN": -0.502, "LDA": -4.203, "PBE0": 0.782, "ωB97M-V": 1.176, "Hartree–Fock": 9.006, "MP2": -5.996, "CCSD(T)": -0.091, "ZBL": 18.27, "Kr–C": 14.59, "Molière": 18.15}, {"distance_Å": 1.8, "r²SCAN": -2.179, "LDA": -5.567, "PBE0": -1.099, "ωB97M-V": -0.631, "Hartree–Fock": 4.782, "MP2": -5.012, "CCSD(T)": -1.79, "ZBL": 9.941, "Kr–C": 7.067, "Molière": 8.399}], "closest_approach": {"about": "The turning point of a head-on collision with that energy in the centre-of-mass frame, by interpolating each method's energies.", "values": [{"energy_eV": 1, "distance_Å": {"r²SCAN": 1.531, "LDA": 1.434, "PBE0": 1.587, "ωB97M-V": 1.611, "MP2": 1.363, "CCSD(T)": 1.547, "ZBL": 2.676, "Kr–C": 2.357, "Molière": 2.368}, "formulas'_errors_in_%_of_r²SCAN's_distance": {"ZBL": 74.8, "Kr–C": 53.9, "Molière": 54.7}, "of_the_methods_but_Hartree–Fock": {"spread_in_%_of_r²SCAN's_distance": 16.2, "against_ZBL": "all stop the atoms closer together"}}, {"energy_eV": 3, "distance_Å": {"r²SCAN": 1.472, "LDA": 1.399, "PBE0": 1.504, "ωB97M-V": 1.516, "MP2": 1.342, "CCSD(T)": 1.484, "ZBL": 2.235, "Kr–C": 2.041, "Molière": 2.072}, "formulas'_errors_in_%_of_r²SCAN's_distance": {"ZBL": 51.8, "Kr–C": 38.6, "Molière": 40.8}, "of_the_methods_but_Hartree–Fock": {"spread_in_%_of_r²SCAN's_distance": 11.8, "against_ZBL": "all stop the atoms closer together"}}, {"energy_eV": 10, "distance_Å": {"r²SCAN": 1.355, "LDA": 1.313, "PBE0": 1.367, "ωB97M-V": 1.371, "Hartree–Fock": 1.567, "MP2": 1.283, "CCSD(T)": 1.359, "ZBL": 1.798, "Kr–C": 1.704, "Molière": 1.754}, "formulas'_errors_in_%_of_r²SCAN's_distance": {"ZBL": 32.7, "Kr–C": 25.7, "Molière": 29.5}, "of_the_methods_but_Hartree–Fock": {"spread_in_%_of_r²SCAN's_distance": 6.5, "against_ZBL": "all stop the atoms closer together"}}, {"energy_eV": 30, "distance_Å": {"r²SCAN": 1.198, "LDA": 1.179, "PBE0": 1.202, "ωB97M-V": 1.203, "Hartree–Fock": 1.265, "MP2": 1.17, "CCSD(T)": 1.199, "ZBL": 1.447, "Kr–C": 1.406, "Molière": 1.472}, "formulas'_errors_in_%_of_r²SCAN's_distance": {"ZBL": 20.8, "Kr–C": 17.4, "Molière": 22.8}, "of_the_methods_but_Hartree–Fock": {"spread_in_%_of_r²SCAN's_distance": 2.8, "against_ZBL": "all stop the atoms closer together"}}, {"energy_eV": 100, "distance_Å": {"r²SCAN": 0.988, "LDA": 0.981, "PBE0": 0.988, "ωB97M-V": 0.989, "Hartree–Fock": 1.003, "MP2": 0.982, "CCSD(T)": 0.988, "ZBL": 1.113, "Kr–C": 1.098, "Molière": 1.172}, "formulas'_errors_in_%_of_r²SCAN's_distance": {"ZBL": 12.6, "Kr–C": 11.1, "Molière": 18.6}, "of_the_methods_but_Hartree–Fock": {"spread_in_%_of_r²SCAN's_distance": 0.8, "against_ZBL": "all stop the atoms closer together"}}, {"energy_eV": 300, "distance_Å": {"r²SCAN": 0.793, "LDA": 0.791, "PBE0": 0.793, "ωB97M-V": 0.793, "Hartree–Fock": 0.797, "MP2": 0.792, "CCSD(T)": 0.793, "ZBL": 0.848, "Kr–C": 0.841, "Molière": 0.912}, "formulas'_errors_in_%_of_r²SCAN's_distance": {"ZBL": 6.9, "Kr–C": 6.0, "Molière": 15.0}, "of_the_methods_but_Hartree–Fock": {"spread_in_%_of_r²SCAN's_distance": 0.4, "against_ZBL": "all stop the atoms closer together"}}, {"energy_eV": 1000, "distance_Å": {"r²SCAN": 0.594, "LDA": 0.592, "PBE0": 0.593, "ωB97M-V": 0.594, "Hartree–Fock": 0.595, "MP2": 0.594, "CCSD(T)": 0.594, "ZBL": 0.601, "Kr–C": 0.597, "Molière": 0.649}, "formulas'_errors_in_%_of_r²SCAN's_distance": {"ZBL": 1.2, "Kr–C": 0.7, "Molière": 9.3}, "of_the_methods_but_Hartree–Fock": {"spread_in_%_of_r²SCAN's_distance": 0.3, "against_ZBL": "all stop the atoms closer together"}}, {"energy_eV": 3000, "distance_Å": {"r²SCAN": 0.413, "LDA": 0.4124, "PBE0": 0.413, "ωB97M-V": 0.4131, "Hartree–Fock": 0.4135, "MP2": 0.4131, "CCSD(T)": 0.4132, "ZBL": 0.4165, "Kr–C": 0.4153, "Molière": 0.4381}, "formulas'_errors_in_%_of_r²SCAN's_distance": {"ZBL": 0.8, "Kr–C": 0.5, "Molière": 6.1}, "of_the_methods_but_Hartree–Fock": {"spread_in_%_of_r²SCAN's_distance": 0.2, "against_ZBL": "all stop the atoms closer together"}}]}, "momentum_transfer_cross_section": {"about": "The classical scattering integral of 1 − cos θ over the impact area, at that energy in the centre-of-mass frame, by our own quadrature. A calculated curve counts only where it's positive, so the pair's attraction is left out. The nuclear stopping is the energy that the moving atom loses to one at rest, integrated over the impact area, and so is that area times half its loss in a head-on collision. It's for the elements' mean masses, and leaves out electronic stopping.", "values": [{"energy_eV": 100, "area_Å²": {"r²SCAN": 3.5, "LDA": 3.44, "PBE0": 3.5, "ωB97M-V": 3.5, "MP2": 3.46, "CCSD(T)": 3.5, "ZBL": 4.56, "Kr–C": 4.42, "Molière": 4.97}, "formulas'_errors_in_%_of_r²SCAN's_area": {"ZBL": 30.4, "Kr–C": 26.2, "Molière": 41.9}, "nuclear_stopping": {"Fe on Nb": {"energy_in_the_laboratory_eV": 160, "eV_Å²": {"r²SCAN": 263.0, "ZBL": 343.0}}, "Nb on Fe": {"energy_in_the_laboratory_eV": 266, "eV_Å²": {"r²SCAN": 437.0, "ZBL": 570.0}}}}, {"energy_eV": 300, "area_Å²": {"r²SCAN": 2.31, "LDA": 2.29, "PBE0": 2.3, "ωB97M-V": 2.31, "MP2": 2.31, "CCSD(T)": 2.31, "ZBL": 2.72, "Kr–C": 2.68, "Molière": 3.12}, "formulas'_errors_in_%_of_r²SCAN's_area": {"ZBL": 18.0, "Kr–C": 15.9, "Molière": 35.0}, "nuclear_stopping": {"Fe on Nb": {"energy_in_the_laboratory_eV": 480, "eV_Å²": {"r²SCAN": 520.0, "ZBL": 613.0}}, "Nb on Fe": {"energy_in_the_laboratory_eV": 799, "eV_Å²": {"r²SCAN": 865.0, "ZBL": 1020.0}}}}, {"energy_eV": 1000, "area_Å²": {"r²SCAN": 1.35, "LDA": 1.34, "PBE0": 1.34, "ωB97M-V": 1.35, "MP2": 1.35, "CCSD(T)": 1.35, "ZBL": 1.42, "Kr–C": 1.41, "Molière": 1.67}, "formulas'_errors_in_%_of_r²SCAN's_area": {"ZBL": 5.7, "Kr–C": 4.5, "Molière": 24.0}, "nuclear_stopping": {"Fe on Nb": {"energy_in_the_laboratory_eV": 1601, "eV_Å²": {"r²SCAN": 1010.0, "ZBL": 1070.0}}, "Nb on Fe": {"energy_in_the_laboratory_eV": 2664, "eV_Å²": {"r²SCAN": 1680.0, "ZBL": 1780.0}}}}, {"energy_eV": 3000, "area_Å²": {"r²SCAN": 0.707, "LDA": 0.704, "PBE0": 0.706, "ωB97M-V": 0.707, "MP2": 0.708, "CCSD(T)": 0.707, "ZBL": 0.716, "Kr–C": 0.711, "Molière": 0.819}, "formulas'_errors_in_%_of_r²SCAN's_area": {"ZBL": 1.3, "Kr–C": 0.6, "Molière": 15.9}, "nuclear_stopping": {"Fe on Nb": {"energy_in_the_laboratory_eV": 4803, "eV_Å²": {"r²SCAN": 1590.0, "ZBL": 1610.0}}, "Nb on Fe": {"energy_in_the_laboratory_eV": 7991, "eV_Å²": {"r²SCAN": 2650.0, "ZBL": 2680.0}}}}]}, "electronic_states": {"about": "In r²SCAN. The screening is the energy as a share of the bare nuclei's repulsion. The spin is the excess of electrons with one spin over those with the other, or 2S. Where S² is well over S(S + 1), the determinant mixes several spin states, and its spin needn't be the true ground state's. Other methods' spins are given where their lowest configuration's differs. A dipole is positive if the second atom's end is. The next configuration's energy is over the lowest's, and is given only where one that was run lies within 1 eV. It has to differ in its numbers of σ, π, δ or φ electrons, or of doubly filled orbitals.", "values": [{"distance_Å": 0.25, "screening": 0.176, "electrons": "27 σ, 28 π, 12 δ", "spin": 1, "S²": 0.75, "highest_filled_level_eV": -4.5, "dipole_D": 1.59, "starts_tried": 6}, {"distance_Å": 0.3, "screening": 0.138, "electrons": "28 σ, 27 π, 12 δ", "spin": 1, "S²": 0.76, "highest_filled_level_eV": -5.18, "dipole_D": 4.4, "starts_tried": 9}, {"distance_Å": 0.35, "screening": 0.107, "electrons": "28 σ, 27 π, 12 δ", "spin": 1, "S²": 0.76, "highest_filled_level_eV": -6.06, "dipole_D": 3.42, "next_configuration_eV": 0.9, "starts_tried": 7}, {"distance_Å": 0.4, "screening": 0.0855, "electrons": "27 σ, 28 π, 12 δ", "spin": 1, "S²": 0.76, "highest_filled_level_eV": -6.05, "dipole_D": 1.83, "starts_tried": 9}, {"distance_Å": 0.45, "screening": 0.0689, "electrons": "28 σ, 28 π, 11 δ", "spin": 1, "S²": 0.76, "highest_filled_level_eV": -4.8, "dipole_D": 0.68, "next_configuration_eV": 0.86, "starts_tried": 16}, {"distance_Å": 0.5, "screening": 0.0558, "electrons": "28 σ, 28 π, 11 δ", "spin": 1, "S²": 0.78, "highest_filled_level_eV": -3.08, "dipole_D": -0.1, "spin_in_other_methods": {"Hartree–Fock": 3}, "next_configuration_eV": 0.5, "starts_tried": 21}, {"distance_Å": 0.6, "screening": 0.0376, "electrons": "29 σ, 28 π, 10 δ", "spin": 3, "S²": 3.76, "highest_filled_level_eV": -2.91, "dipole_D": 2.01, "next_configuration_eV": 0.19, "starts_tried": 30}, {"distance_Å": 0.7, "screening": 0.024, "electrons": "30 σ, 29 π, 8 δ", "spin": 1, "S²": 0.8, "highest_filled_level_eV": -3.05, "dipole_D": 0.71, "next_configuration_eV": 0.36, "starts_tried": 20}, {"distance_Å": 0.8, "screening": 0.015, "electrons": "30 σ, 29 π, 8 δ", "spin": 1, "S²": 0.79, "highest_filled_level_eV": -3.0, "dipole_D": 1.26, "next_configuration_eV": 0.34, "starts_tried": 20}, {"distance_Å": 0.9, "screening": 0.00955, "electrons": "30 σ, 29 π, 8 δ", "spin": 1, "S²": 0.82, "highest_filled_level_eV": -3.13, "dipole_D": 1.48, "next_configuration_eV": 0.37, "starts_tried": 18}, {"distance_Å": 1.0, "screening": 0.0061, "electrons": "30 σ, 29 π, 8 δ", "spin": 1, "S²": 0.89, "highest_filled_level_eV": -3.26, "dipole_D": 1.5, "next_configuration_eV": 0.37, "starts_tried": 18}, {"distance_Å": 1.1, "screening": 0.00384, "electrons": "30 σ, 29 π, 8 δ", "spin": 1, "S²": 0.98, "highest_filled_level_eV": -3.32, "dipole_D": 1.5, "next_configuration_eV": 0.3, "starts_tried": 19}, {"distance_Å": 1.2, "screening": 0.00232, "electrons": "30 σ, 29 π, 8 δ", "spin": 1, "S²": 1.03, "highest_filled_level_eV": -3.29, "dipole_D": 1.56, "next_configuration_eV": 0.1, "starts_tried": 34}, {"distance_Å": 1.3, "screening": 0.00129, "electrons": "30 σ, 28 π, 9 δ", "spin": 1, "S²": 0.79, "highest_filled_level_eV": -3.08, "dipole_D": 0.97, "next_configuration_eV": 0.17, "starts_tried": 40}, {"distance_Å": 1.4, "screening": 0.000616, "electrons": "30 σ, 28 π, 9 δ", "spin": 1, "S²": 1.01, "highest_filled_level_eV": -2.58, "dipole_D": 1.01, "next_configuration_eV": 0.32, "starts_tried": 35}, {"distance_Å": 1.5, "screening": 0.000193, "electrons": "30 σ, 28 π, 9 δ", "spin": 1, "S²": 0.96, "highest_filled_level_eV": -2.76, "dipole_D": 1.1, "next_configuration_eV": 0.43, "starts_tried": 35}, {"distance_Å": 1.6, "screening": -5.23e-05, "electrons": "30 σ, 28 π, 9 δ", "spin": 1, "S²": 0.92, "highest_filled_level_eV": -2.88, "dipole_D": 1.19, "next_configuration_eV": 0.78, "starts_tried": 34}, {"distance_Å": 1.8, "screening": -0.000256, "electrons": "30 σ, 28 π, 9 δ", "spin": 1, "S²": 1.87, "highest_filled_level_eV": -2.9, "dipole_D": 1.45, "next_configuration_eV": 0.39, "starts_tried": 48}]}, "convergence_with_the_basis": [{"distance_Å": 0.4, "r²SCAN_eV": {"double_zeta": 3316.1, "triple_zeta": 3280.7, "quadruple_zeta": 3276.3}, "triple_over_quadruple_in_%": 0.1}, {"distance_Å": 0.8, "r²SCAN_eV": {"double_zeta": 291.7, "triple_zeta": 288.4, "quadruple_zeta": 287.7}, "triple_over_quadruple_in_%": 0.3}, {"distance_Å": 1.2, "r²SCAN_eV": {"double_zeta": 30.17, "triple_zeta": 29.65, "quadruple_zeta": 29.41}, "triple_over_quadruple_in_%": 0.8}, {"distance_Å": 1.5, "r²SCAN_eV": {"double_zeta": 2.118, "triple_zeta": 1.973, "quadruple_zeta": 1.904}, "triple_over_quadruple_in_%": 3.6}], "against_VASP": {"about": "How close VASP's PAW files can come. These are other runs than those above: r²SCAN without spin and with Fermi smearing of 0.3 eV, for the pair and its atoms, so that both codes treat spin and occupations alike. The values are free energies. VASP had its PBE-made files, a cubic box of 11 Å and the stated cutoff. Its error is against PySCF with all electrons, and includes those of its frozen cores, its overlapping spheres, its cutoff and its box, and that of PySCF's basis. The box's reached 3.5% in tests with Cs, at 3 eV. VASP's error is given as a percentage only where the all-electron repulsion is over 3 eV. A null is a run that didn't converge or finish, as VASP's may not where its spheres overlap far.", "values": [{"distance_Å": 0.9, "all_electrons_eV": 157.7, "VASP_eV": {"Fe and Nb_pv at 400 eV": 161.0, "Fe_pv and Nb_sv at 400 eV": 159.4, "Fe_sv_GW and Nb_sv_GW at 900 eV": 193.5}, "error_in_%": {"Fe and Nb_pv at 400 eV": 2.1, "Fe_pv and Nb_sv at 400 eV": 1.1, "Fe_sv_GW and Nb_sv_GW at 900 eV": 22.7}}, {"distance_Å": 1.0, "all_electrons_eV": 88.45, "VASP_eV": {"Fe and Nb_pv at 400 eV": 98.32, "Fe_pv and Nb_sv at 400 eV": 89.26, "Fe_sv_GW and Nb_sv_GW at 900 eV": 104.7}, "error_in_%": {"Fe and Nb_pv at 400 eV": 11.2, "Fe_pv and Nb_sv at 400 eV": 0.9, "Fe_sv_GW and Nb_sv_GW at 900 eV": 18.3}}, {"distance_Å": 1.1, "all_electrons_eV": 48.34, "VASP_eV": {"Fe and Nb_pv at 400 eV": 58.44, "Fe_pv and Nb_sv at 400 eV": 47.5, "Fe_sv_GW and Nb_sv_GW at 900 eV": 54.85}, "error_in_%": {"Fe and Nb_pv at 400 eV": 20.9, "Fe_pv and Nb_sv at 400 eV": -1.7, "Fe_sv_GW and Nb_sv_GW at 900 eV": 13.5}}, {"distance_Å": 1.2, "all_electrons_eV": 24.34, "VASP_eV": {"Fe and Nb_pv at 400 eV": 32.67, "Fe_pv and Nb_sv at 400 eV": 23.32, "Fe_sv_GW and Nb_sv_GW at 900 eV": 26.69}, "error_in_%": {"Fe and Nb_pv at 400 eV": 34.2, "Fe_pv and Nb_sv at 400 eV": -4.2, "Fe_sv_GW and Nb_sv_GW at 900 eV": 9.7}}, {"distance_Å": 1.3, "all_electrons_eV": 9.93, "VASP_eV": {"Fe and Nb_pv at 400 eV": 16.02, "Fe_pv and Nb_sv at 400 eV": 9.64, "Fe_sv_GW and Nb_sv_GW at 900 eV": 10.67}, "error_in_%": {"Fe and Nb_pv at 400 eV": 61.3, "Fe_pv and Nb_sv at 400 eV": -2.9, "Fe_sv_GW and Nb_sv_GW at 900 eV": 7.4}}, {"distance_Å": 1.4, "all_electrons_eV": 1.499, "VASP_eV": {"Fe and Nb_pv at 400 eV": 5.712, "Fe_pv and Nb_sv at 400 eV": 1.936, "Fe_sv_GW and Nb_sv_GW at 900 eV": 1.662}}, {"distance_Å": 1.5, "all_electrons_eV": -3.207, "VASP_eV": {"Fe and Nb_pv at 400 eV": -0.362, "Fe_pv and Nb_sv at 400 eV": -2.409, "Fe_sv_GW and Nb_sv_GW at 900 eV": -3.195}}, {"distance_Å": 1.6, "all_electrons_eV": -5.638, "VASP_eV": {"Fe and Nb_pv at 400 eV": -3.779, "Fe_pv and Nb_sv at 400 eV": -4.844, "Fe_sv_GW and Nb_sv_GW at 900 eV": -5.639}}, {"distance_Å": 1.8, "all_electrons_eV": -7.008, "VASP_eV": {"Fe and Nb_pv at 400 eV": -6.331, "Fe_pv and Nb_sv at 400 eV": -6.65, "Fe_sv_GW and Nb_sv_GW at 900 eV": -6.993}}, {"distance_Å": 2.0, "all_electrons_eV": -6.473, "VASP_eV": {"Fe and Nb_pv at 400 eV": -6.258, "Fe_pv and Nb_sv at 400 eV": -6.365, "Fe_sv_GW and Nb_sv_GW at 900 eV": -6.457}}, {"distance_Å": 2.2, "all_electrons_eV": null, "VASP_eV": {"Fe and Nb_pv at 400 eV": -5.37, "Fe_pv and Nb_sv at 400 eV": -5.409, "Fe_sv_GW and Nb_sv_GW at 900 eV": -5.437}}]}, "notes_on_the_results": {"doubts": ["At 1.1, 1.3, 1.5, 1.6 Å a coupled-cluster amplitude is over 0.25, so one determinant describes the pair poorly, and MP2 and CCSD(T) are less sure there.", "At 1.2, 1.3, 1.4, 1.5, 1.6, 1.8 Å MP2 is over 1.5 eV and over 10% from CCSD(T), so its second order isn't enough there."]}, "run_times": ["a free atom's levels in PySCF, in r²SCAN and then Hartree–Fock, to choose its frozen core, 2 runs (1 atoms): 9 to 13 s each on 16 vCPUs (AMD EPYC).", "all-electron runs of a free atom in PySCF: a search of its configurations in r²SCAN, and then LDA, PBE0, ωB97M-V, Hartree–Fock, MP2 and CCSD(T), 2 runs (1 atoms): 110 to 170 s each on 16 vCPUs (AMD EPYC, Intel Xeon).", "all-electron runs of the pair at each distance in PySCF: a search of its configurations in r²SCAN, and then LDA, PBE0, ωB97M-V, Hartree–Fock, MP2 and CCSD(T) (2 atoms): 11,677 s on 32 vCPUs (Intel Xeon).", "a search of the pair's configurations, in all-electron Hartree–Fock in PySCF (2 atoms): 4,809 s on 16 vCPUs (AMD EPYC).", "all-electron runs of a free atom in PySCF, from each high-spin filling of its s and d orbitals: r²SCAN, LDA, PBE0, ωB97M-V, Hartree–Fock, MP2 and CCSD(T), 2 runs (1 atoms): 98 to 182 s each on 16 vCPUs (AMD EPYC).", "all-electron r²SCAN single points without spin in PySCF, of the pair and its atoms (2 atoms): 290 s on 16 vCPUs (AMD EPYC)."]}